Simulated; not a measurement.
{"formula": "Sr2MgIn4Al3", "space_group": "P-4m2", "property": "Bader charges", "method": {"name": "r²SCAN, with Bader's analysis of the density", "program": "our DFT code", "known_error": "In our tests on over 100 crystals, our DFT code's and VASP's mean charges of an element differed by 0.01 e in the median, and by about 0.3 e at most, in perchlorates, where our DFT code's match a calculation with all the electrons."}, "notes": ["Sites are numbered by element in the order of the structure's list, and are given only where an element's atoms differ by 0.05 e or more.", "A Bader charge is not an oxidation state: in a salt it's usually smaller, and in an alloy it also counts how the atoms share the space.", "Our own script averages the atoms' charges, and gives any maximum of the density on a bond between two like atoms of a non-metal or metalloid to those atoms.", "Electrons between the atoms, as in an electride, count as an atom's unless the density has a maximum there."], "values": {"mean_charges_e": {"Sr": 1.37, "Mg": 1.43, "In": -1.27, "Al": 0.3}, "charges_of_unlike_sites_e": {"In1": -0.73, "In2": -0.72, "In3": -1.82, "Al1": 0.25, "Al2": 0.33}, "mean_basin_volumes_Å3": {"Sr": 21.3, "Mg": 8.2, "In": 36.0, "Al": 20.8}}, "structure": {"cell": {"a": 4.655, "c": 11.879}, "sites": [["Sr", "2g", 0, 0.5, 0.2561], ["Mg", "1a", 0, 0, 0], ["In", "1c", 0.5, 0.5, 0.5], ["In", "1d", 0, 0, 0.5], ["In", "2g", 0, 0.5, 0.8608], ["Al", "1b", 0.5, 0.5, 0], ["Al", "2g", 0, 0.5, 0.6355]], "relaxed_in": "r²SCAN", "starting_structure": "a calculated one from the Alexandria database"}, "ground_state": {"method": "r²SCAN", "program": "our DFT code", "energy_above_hull_meV_per_atom": 31, "magnetic_order": "none"}, "run_times": {"this_property": ["Our DFT code, r²SCAN single point with Bader charges (10 atoms, 384 k-points): 35 s on 4 vCPUs (AMD EPYC)."]}}